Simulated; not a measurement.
{"material": "amorphous Si₈₄Ge₁₆ oxide", "family": "silicate glasses and oxynitrides", "design": {"base": "Si", "second": "Ge", "second_percent": 16, "third": null, "third_percent": 0, "fourth": null, "fourth_percent": 0, "nitrogen": 0}, "nominal_atomic_percent": {"Ge": 5.33, "O": 66.67, "Si": 28.0}, "method": "One cell of this glass, which learned potentials quenched from the melt and DFT then relaxed. One cell's values scatter about the glass's. Springs kept the hot anions from pairing. So fast a quench leaves more disorder than a real glass has, and the composition may really crystallise or unmix. VASP then calculated the cells in r²SCAN+rVV10 at one k-point, without spin. A cell counts as relaxed if no force is over 0.15 eV/Å. A learned potential proposes how the ions follow a strain or a field, and directions in which it slides are pinned. That can leave one cell's modulus a fifth too high. The moduli are Voigt's averages, an upper bound. Neighbours are counted within 1.32 times the cation's usual distance to its three nearest anions, and their means are over the cations. The mean bond length averages each kind of bond's median. The formation energy is from the elements' crystals and molecules, whose runs had their own cutoff and k-meshes, with no correction. The electrons' responses are plain r²SCAN's. The spectrum is of independent electrons on a finer mesh, with the empty bands raised by HSE06's shift. Tauc's line is fitted where α is 30,000 to 100,000 per cm, and no gap is given where it ends well below the cells' lowest transitions. The index is at 633 nm, from ε∞ in a finite field, with that spectrum's dispersion.", "check_against_measurements": {"summary": "Against measurements on dense films and bulk glasses of oxides and oxynitrides, this method's mean error, and its root-mean-square error in a change, were: density 1% low and 5% (45 cases); Young's modulus 18% low and 21% (29 cases); index 1% high and 3% (34 cases); dielectric constant κ 3% low and 37% (76 cases); Tauc gap 13% low and 23% (31 cases, and 1 with no value). Over amorphous materials of all sorts, they were 1% high and 2% for 50 bond lengths, and 1% high and 13% for 53 coordination numbers. No formation energy or thermal conductivity was compared.", "properties": {"density": {"bar": "met", "least_change_taken_as_resolved": "12%"}, "Young's modulus": {"bar": "missed, with an error in a change of 21% (23% among films), against a bar of 11% and 64% for predicting no change", "least_change_taken_as_resolved": "26%"}, "refractive index": {"bar": "missed, with an error in a change of 4.1% among films, against a bar of 3.5% and 19% for predicting no change", "least_change_taken_as_resolved": "7%"}, "dielectric constant κ": {"bar": "missed, with an error in a change of 37% (45% among films), against a bar of 15% and 90% for predicting no change", "least_change_taken_as_resolved": "57%"}, "Tauc gap": {"bar": "missed, with an error in a change of 23%, against a bar of 9% and 39% for predicting no change", "least_change_taken_as_resolved": "26%"}, "mean bond length": {"bar": "missed, with an error in a change of 2.7% among films, against a bar of 2% and 22% for predicting no change", "least_change_taken_as_resolved": "4%"}, "mean coordination number": {"bar": "missed, with an error in a change of 13% (15% among films), against a bar of 10% and 69% for predicting no change", "least_change_taken_as_resolved": "17%"}}}, "atoms_in_the_cell": {"Ge": 5, "O": 66, "Si": 28}, "density_g_per_cm3": 2.475, "youngs_modulus_gpa": 58.208, "mean_coordination": 4.03, "mean_bond_length_angstrom": 1.642, "formation_energy_ev_per_atom": -2.789, "static_dielectric_constant": 4.165, "refractive_index": 1.492, "bulk_modulus_gpa": 35.799, "shear_modulus_gpa": 23.681, "electronic_dielectric_constant": 2.2, "hse06_gap_between_levels_at_gamma_ev": 6.368, "failures": [], "structure_from_the_learned_potential": {"cubic_cell_side_angstrom": 11.44, "positions_angstrom": {"Ge": [[6.156, 9.559, 1.164], [7.524, 7.285, 7.503], [2.394, 7.623, 2.791], [6.799, 7.147, 10.597], [5.51, 4.392, 11.415]], "O": [[7.674, 5.899, 9.586], [6.108, 11.148, 0.415], [2.607, 6.461, 4.082], [9.84, 5.663, 2.188], [0.667, 1.241, 0.328], [8.896, 1.738, 3.986], [11.016, 5.862, 4.544], [2.937, 11.261, 7.774], [8.433, 5.615, 4.466], [8.337, 7.681, 11.337], [2.793, 9.136, 3.605], [8.355, 10.36, 10.878], [9.774, 4.692, 6.525], [0.88, 7.813, 1.86], [2.153, 2.534, 10.121], [7.428, 9.266, 2.334], [6.434, 10.536, 9.122], [11.363, 0.865, 4.224], [4.928, 5.152, 3.937], [4.727, 7.273, 5.478], [0.595, 5.485, 0.653], [4.622, 3.553, 10.167], [9.839, 9.27, 1.327], [4.672, 9.327, 1.998], [10.82, 3.325, 1.437], [10.536, 10.171, 7.872], [9.24, 0.886, 8.613], [10.362, 8.94, 10.189], [5.333, 9.597, 4.544], [1.62, 9.364, 8.927], [3.443, 5.182, 6.205], [5.974, 8.624, 11.153], [4.115, 0.082, 3.427], [4.369, 0.955, 5.899], [9.676, 4.936, 11.098], [5.061, 9.369, 7.123], [0.104, 3.284, 5.211], [7.101, 8.232, 6.082], [8.919, 8.075, 8.093], [2.981, 6.772, 1.311], [7.37, 5.66, 6.931], [9.713, 1.908, 10.984], [4.359, 2.631, 3.757], [6.291, 7.831, 8.795], [7.22, 4.006, 11.394], [4.093, 9.479, 9.478], [10.107, 0.821, 1.889], [0.387, 0.75, 9.151], [11.418, 7.594, 8.299], [6.428, 1.177, 4.454], [9.406, 10.519, 3.646], [2.525, 11.385, 10.386], [10.888, 1.114, 6.721], [9.412, 7.879, 3.554], [6.818, 3.389, 3.168], [2.469, 7.007, 7.976], [7.278, 1.299, 10.198], [4.829, 3.976, 1.517], [5.501, 6.125, 11.219], [2.686, 4.599, 8.678], [7.631, 3.355, 5.628], [1.892, 1.568, 6.037], [8.559, 3.421, 9.22], [0.9, 5.224, 6.795], [3.671, 2.31, 7.986], [1.551, 7.299, 10.519]], "Si": [[1.474, 6.839, 0.622], [8.306, 4.592, 10.319], [4.805, 1.203, 4.378], [5.242, 3.814, 3.068], [7.472, 2.409, 4.304], [8.29, 4.815, 5.881], [5.472, 9.331, 8.681], [9.943, 0.606, 3.472], [0.358, 1.717, 5.541], [10.583, 4.865, 0.997], [2.813, 10.404, 9.136], [1.413, 1.124, 10.358], [4.211, 9.916, 3.421], [3.318, 3.244, 9.261], [10.303, 8.73, 8.58], [9.691, 6.284, 3.669], [1.444, 7.769, 8.973], [9.023, 9.226, 2.733], [8.705, 1.893, 9.736], [2.375, 5.492, 7.384], [11.205, 4.773, 5.756], [5.553, 8.611, 5.781], [10.69, 1.843, 0.809], [7.013, 11.186, 10.501], [3.18, 1.179, 6.941], [10.662, 0.333, 8.101], [9.21, 9.047, 11.302], [3.938, 5.997, 4.896]]}}, "structure_relaxed_by_dft": {"cubic_cell_side_angstrom": 11.395, "positions_angstrom": {"Ge": [[6.106, 9.575, 1.172], [7.494, 7.202, 7.529], [2.374, 7.555, 2.813], [6.762, 7.162, 10.56], [5.502, 4.381, 11.366]], "O": [[7.666, 5.935, 9.507], [6.069, 11.171, 0.427], [2.594, 6.366, 4.081], [9.789, 5.633, 2.163], [0.607, 1.171, 0.323], [8.911, 1.733, 4.018], [10.967, 5.848, 4.524], [2.926, 11.197, 7.719], [8.391, 5.549, 4.449], [8.304, 7.684, 11.297], [2.779, 9.052, 3.652], [8.319, 10.371, 10.854], [9.742, 4.631, 6.493], [0.861, 7.748, 1.877], [2.102, 2.541, 10.129], [7.39, 9.27, 2.33], [6.396, 10.522, 9.094], [11.372, 0.856, 4.142], [4.962, 5.129, 3.954], [4.682, 7.244, 5.481], [0.615, 5.432, 0.656], [4.595, 3.523, 10.148], [9.812, 9.251, 1.34], [4.613, 9.333, 1.99], [10.753, 3.292, 1.421], [10.502, 10.137, 7.8], [9.198, 0.901, 8.53], [10.332, 8.959, 10.148], [5.348, 9.53, 4.508], [1.583, 9.331, 8.898], [3.458, 5.122, 6.215], [5.931, 8.628, 11.127], [4.039, 0.071, 3.492], [4.432, 0.99, 5.928], [9.665, 4.939, 11.015], [5.073, 9.353, 7.082], [0.142, 3.275, 5.149], [7.088, 8.126, 6.075], [8.853, 8.087, 8.084], [2.987, 6.741, 1.318], [7.328, 5.581, 6.923], [9.649, 1.924, 10.901], [4.372, 2.622, 3.761], [6.249, 7.812, 8.783], [7.217, 4.021, 11.31], [4.06, 9.425, 9.431], [9.977, 0.807, 1.863], [0.385, 0.762, 9.082], [11.351, 7.549, 8.27], [6.428, 1.116, 4.38], [9.385, 10.468, 3.672], [2.517, 11.349, 10.337], [10.874, 1.115, 6.643], [9.338, 7.834, 3.543], [6.833, 3.354, 3.143], [2.465, 6.993, 7.934], [7.226, 1.343, 10.113], [4.841, 3.981, 1.524], [5.474, 6.111, 11.15], [2.648, 4.596, 8.686], [7.57, 3.299, 5.624], [1.93, 1.544, 5.96], [8.533, 3.447, 9.118], [0.903, 5.197, 6.768], [3.606, 2.297, 7.991], [1.54, 7.263, 10.482]], "Si": [[1.478, 6.796, 0.628], [8.297, 4.612, 10.228], [4.803, 1.19, 4.383], [5.26, 3.799, 3.069], [7.462, 2.364, 4.287], [8.248, 4.751, 5.867], [5.447, 9.311, 8.645], [9.918, 0.592, 3.454], [0.399, 1.707, 5.464], [10.543, 4.836, 0.977], [2.788, 10.359, 9.091], [1.383, 1.112, 10.32], [4.173, 9.864, 3.442], [3.274, 3.236, 9.264], [10.258, 8.712, 8.542], [9.634, 6.244, 3.648], [1.426, 7.732, 8.936], [8.981, 9.196, 2.737], [8.656, 1.918, 9.642], [2.373, 5.467, 7.369], [11.171, 4.748, 5.722], [5.56, 8.556, 5.759], [10.598, 1.815, 0.788], [6.973, 11.191, 10.464], [3.188, 1.173, 6.914], [10.622, 0.343, 8.024], [9.179, 9.053, 11.265], [3.938, 5.945, 4.902]]}}, "run_times": ["melt and quench on the learned potential PET-MAD-S 1.6 (with VASP's single points, to correct its pressure), 6 runs (99 to 102 atoms): 7,041 to 9,775 s each on 4 vCPUs (AMD EPYC).", "r²SCAN+rVV10 relaxation in VASP, 6 runs (99 to 102 atoms): 420 to 980 s each on 16 vCPUs (AMD EPYC).", "r²SCAN response to a field in VASP, 4 runs (99 to 102 atoms): 1,135 to 1,893 s each on 16 vCPUs (AMD EPYC, Intel Xeon).", "r²SCAN+rVV10 force constants in VASP, 4 runs (99 to 102 atoms): 643 to 1,640 s each on 16 vCPUs (AMD EPYC, Intel Xeon).", "r²SCAN+rVV10 elastic constants in VASP, 6 runs (99 to 102 atoms): 1,588 to 2,518 s each on 16 vCPUs (AMD EPYC).", "HSE06 levels in VASP, 4 runs (99 to 102 atoms): 159 to 382 s each on 16 vCPUs (AMD EPYC).", "r²SCAN optical spectrum in VASP, 4 runs (99 to 102 atoms): 483 to 1,256 s each on 16 vCPUs (AMD EPYC, Intel Xeon).", "r²SCAN response to a field in VASP (again, by damped steps, as the Born charges had missed their sum rule), 2 runs (99 atoms): 1,747 to 2,409 s each on 16 vCPUs (AMD EPYC, Intel Xeon)."]}